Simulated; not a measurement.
{"material": "amorphous Al₂O₃", "defect": "C in place of O", "method": "These results are calculated by density functional theory, in the hybrid HSE06 unless a key names another functional. The film is modelled by 6 periodic cells, with no surface, which were chosen from 8 for a low energy and a wide gap. First the learned potential PET-MAD-S 1.6 quenched them from the melt at about 60 K/ps, with springs to keep hot anions from pairing. r²SCAN then aged each by keeping whichever of over 100 local disturbances lowered it, and r²SCAN+rVV10 relaxed it to zero stress. Plain r²SCAN then relaxed its atoms once more. Each site is a random O atom of a cell. The film only relaxes about the defect, and isn't melted or annealed with it, so an impurity that was there during growth may be bonded otherwise. Our plane-wave PAW DFT code relaxed each charge at fixed volume and spin, first in r²SCAN (500 eV) from distorted starts and from the neighbouring charges' structures, and then in HSE06 (450 eV) from the best of those, at the k-point (¼, ¼, ¼), with Γ too for the band edges. Spin–orbit coupling and zero-point motion are left out. Charged cells have Kumagai and Oba's correction, and vertical levels that of Gake et al., both in our own code, with the film's dielectric constants from perturbation theory in r²SCAN, at Γ in one to three of its cells.", "known_error": "In our tests, mostly on vacancies, H and main-group guests in oxides and nitrides, a site's thermodynamic level in HSE06 moved by 0.05 eV in VASP at the same structures (root mean square), by 0.2 in a cell four times as large, and by 0.2 with 60% more starts, which moved a mean of six sites by 0.1. Most hardly moved, and a few by 1 eV or more. Those starts moved HSE06's vertical levels by 0.4 eV, and formation energies in both HSE06 and r²SCAN by 0.2, apart from two sites in Si₃N₄. Where we compared them, HSE06's gaps of such cells lay from about 1.5 eV under measured ones (SiO₂ and AlN) to about 1 over (Nb₂O₅), so whether a level near an edge is in a real film's gap isn't settled.", "check_against_measurements": "In HSE06, eleven vertical levels in amorphous oxides were 0.9 eV from measured absorption, photoemission and detrapping energies (root mean square), which misses our bar of 0.6, though an absorption also has the attraction that these leave out. The error in a change was 1.2 eV, against 2.1 for predicting none. HSE06's thermodynamic levels in two silicate glasses failed against redox potentials in melts: under 80% of pairs were in order, and changes were worse than predicting none. A melt compensates each charge and these cells don't, and the errors follow the defect's charge, by about 1 eV for each unit.", "definitions": "A level is the Fermi level at which two relaxed charges are equal in energy, whatever barrier lies between them. A vertical level keeps the atoms of its first charge, and has no attraction between electron and hole. Each method's edges are its own highest filled and lowest empty levels of the same cell with nothing added. They can be tail states, and they and the film's own traps can lie on the miscoordinated atoms that a fast quench leaves. U is the level at which a charge gains an electron less that at which it loses one. It is given only at sites where every carrier is on or beside the defect, so its mean needn't be the difference of the mean levels. A carrier counts as spread if under about half of it lies in a sphere of 15 atoms' volume. So small a cell can't hold a shallow, hydrogen-like state. A state with no unpaired electron is spin-restricted. Each method has its own state of each charge, which is the lowest that it found, except that one with a spread carrier has to be 0.7 eV lower to count, and one with a carrier trapped elsewhere 0.5 eV. Charges that weren't tried can be lower, as the film itself can trap further carriers. A bond is any contact within 0.45 Å of the covalent radii's sum that no third atom bridges at over 80°. Formation energies have the Fermi level at the method's own valence edge, and exchange atoms with graphite and O₂ molecules. They leave out what the glass itself gained, where undoing the defect shows a gain.", "charges_tried": ["+2", "+1", "0", "−1", "−2"], "sites": 6, "levels": [{"charges": "+2/+1", "above_valence_edge_in_hse06_ev": {"mean": 2.78, "standard_deviation": 0.24, "sites": 6}, "below_conduction_edge_in_hse06_ev": {"mean": 2.68, "standard_deviation": 0.23, "sites": 6}, "above_valence_edge_by_site_in_hse06_ev": [2.8, 2.66, 2.97, 3.15, 2.55, 2.54], "above_valence_edge_in_r2scan_ev": {"mean": 1.8, "standard_deviation": 0.26, "sites": 6}}, {"charges": "+1/0", "above_valence_edge_in_hse06_ev": {"mean": 2.91, "standard_deviation": 0.55, "sites": 6}, "below_conduction_edge_in_hse06_ev": {"mean": 2.55, "standard_deviation": 0.59, "sites": 6}, "above_valence_edge_by_site_in_hse06_ev": [2.85, 2.55, 3.67, 2.23, 2.71, 3.47], "above_valence_edge_in_r2scan_ev": {"mean": 2.01, "standard_deviation": 0.62, "sites": 6}, "notes_on_hse06": ["At 1 of the 6 sites neither charge is the lowest anywhere in the gap."]}, {"charges": "0/−1", "above_valence_edge_in_hse06_ev": {"mean": 3.06, "standard_deviation": 0.67, "sites": 6}, "below_conduction_edge_in_hse06_ev": {"mean": 2.41, "standard_deviation": 0.61, "sites": 6}, "above_valence_edge_by_site_in_hse06_ev": [4.32, 2.66, 2.79, 2.62, 3.3, 2.65], "above_valence_edge_in_r2scan_ev": {"mean": 2.1, "standard_deviation": 0.62, "sites": 6}}, {"charges": "−1/−2", "above_valence_edge_in_hse06_ev": {"mean": 4.34, "standard_deviation": 0.65, "sites": 6}, "below_conduction_edge_in_hse06_ev": {"mean": 1.12, "standard_deviation": 0.56, "sites": 6}, "above_valence_edge_by_site_in_hse06_ev": [5.15, 4.71, 4.39, 3.83, 3.36, 4.61], "above_valence_edge_in_r2scan_ev": {"mean": 3.53, "standard_deviation": 0.64, "sites": 6}}, {"charges": "+2/0", "above_valence_edge_in_hse06_ev": {"mean": 2.85, "standard_deviation": 0.28, "sites": 6}, "below_conduction_edge_in_hse06_ev": {"mean": 2.62, "standard_deviation": 0.31, "sites": 6}, "above_valence_edge_by_site_in_hse06_ev": [2.82, 2.6, 3.32, 2.69, 2.63, 3.0], "above_valence_edge_in_r2scan_ev": {"mean": 1.9, "standard_deviation": 0.31, "sites": 6}}, {"charges": "+1/−1", "above_valence_edge_in_hse06_ev": {"mean": 2.98, "standard_deviation": 0.42, "sites": 6}, "below_conduction_edge_in_hse06_ev": {"mean": 2.48, "standard_deviation": 0.4, "sites": 6}, "above_valence_edge_by_site_in_hse06_ev": [3.59, 2.6, 3.23, 2.43, 3.0, 3.06], "above_valence_edge_in_r2scan_ev": {"mean": 2.05, "standard_deviation": 0.42, "sites": 6}}, {"charges": "+2/−1", "above_valence_edge_in_hse06_ev": {"mean": 2.92, "standard_deviation": 0.27, "sites": 6}, "below_conduction_edge_in_hse06_ev": {"mean": 2.55, "standard_deviation": 0.24, "sites": 6}, "above_valence_edge_by_site_in_hse06_ev": [3.32, 2.62, 3.14, 2.67, 2.85, 2.88], "above_valence_edge_in_r2scan_ev": {"mean": 1.97, "standard_deviation": 0.26, "sites": 6}}], "vertical_levels": [{"from_charge": "+2", "to_charge": "+1", "above_valence_edge_in_hse06_ev": {"mean": 4.46, "standard_deviation": 0.23, "sites": 5}, "below_conduction_edge_in_hse06_ev": {"mean": 0.96, "standard_deviation": 0.18, "sites": 5}, "above_valence_edge_by_site_in_hse06_ev": [null, 4.48, 4.58, 4.77, 4.19, 4.3], "notes_on_hse06": ["At 1 of the 6 sites there is no value, as a carrier lay away from the defect, the orbital nearest the gap wasn't the defect's, the changed state wasn't found on it, or a calculation failed. The mean leaves such sites out."]}, {"from_charge": "+1", "to_charge": "+2", "above_valence_edge_in_hse06_ev": {"mean": 0.93, "standard_deviation": 0.33, "sites": 6}, "below_conduction_edge_in_hse06_ev": {"mean": 4.53, "standard_deviation": 0.39, "sites": 6}, "above_valence_edge_by_site_in_hse06_ev": [0.56, 0.76, 1.16, 1.47, 0.82, 0.82]}, {"from_charge": "+1", "to_charge": "0", "above_valence_edge_in_hse06_ev": {"mean": 5.61, "standard_deviation": 0.28, "sites": 6}, "below_conduction_edge_in_hse06_ev": {"mean": -0.15, "standard_deviation": 0.34, "sites": 6}, "above_valence_edge_by_site_in_hse06_ev": [5.15, 5.9, 5.87, 5.72, 5.49, 5.52], "notes_on_hse06": ["At 5 of the 6 sites it lies within the conduction band."]}, {"from_charge": "0", "to_charge": "+1", "above_valence_edge_in_hse06_ev": {"mean": 0.24, "standard_deviation": 0.55, "sites": 6}, "below_conduction_edge_in_hse06_ev": {"mean": 5.22, "standard_deviation": 0.48, "sites": 6}, "above_valence_edge_by_site_in_hse06_ev": [1.03, -0.17, 0.74, -0.21, 0.34, -0.3], "notes_on_hse06": ["At 3 of the 6 sites it lies within the valence band."]}, {"from_charge": "0", "to_charge": "−1", "above_valence_edge_in_hse06_ev": {"mean": 4.12, "standard_deviation": 0.21, "sites": 3}, "below_conduction_edge_in_hse06_ev": {"mean": 1.3, "standard_deviation": 0.33, "sites": 3}, "above_valence_edge_by_site_in_hse06_ev": [null, 3.88, null, 4.24, null, 4.24], "notes_on_hse06": ["At 3 of the 6 sites there is no value, as a carrier lay away from the defect, the orbital nearest the gap wasn't the defect's, the changed state wasn't found on it, or a calculation failed. The mean leaves such sites out."]}, {"from_charge": "−1", "to_charge": "0", "above_valence_edge_in_hse06_ev": {"mean": 1.33, "standard_deviation": 0.32, "sites": 6}, "below_conduction_edge_in_hse06_ev": {"mean": 4.13, "standard_deviation": 0.22, "sites": 6}, "above_valence_edge_by_site_in_hse06_ev": [1.94, 1.47, 1.12, 1.17, 1.19, 1.12]}, {"from_charge": "−1", "to_charge": "−2", "above_valence_edge_in_hse06_ev": {"mean": 5.9, "standard_deviation": 0.28, "sites": 6}, "below_conduction_edge_in_hse06_ev": {"mean": -0.44, "standard_deviation": 0.19, "sites": 6}, "above_valence_edge_by_site_in_hse06_ev": [6.41, 6.06, 5.7, 5.79, 5.7, 5.75], "notes_on_hse06": ["At all 6 sites it lies within the conduction band."]}, {"from_charge": "−2", "to_charge": "−1", "above_valence_edge_in_hse06_ev": {"mean": 2.8, "standard_deviation": 0.83, "sites": 6}, "below_conduction_edge_in_hse06_ev": {"mean": 2.66, "standard_deviation": 0.76, "sites": 6}, "above_valence_edge_by_site_in_hse06_ev": [3.9, 3.0, 2.61, 2.32, 1.56, 3.42]}], "u_by_charge_in_hse06_ev": {"+1": {"mean": 0.13, "standard_deviation": 0.65, "sites": 6}, "0": {"mean": 0.14, "standard_deviation": 0.9, "sites": 6}, "−1": {"mean": 1.29, "standard_deviation": 0.76, "sites": 6}}, "states_in_hse06": [{"charge": "+2", "sites_by_where_its_carriers_lie": {"on or beside the defect": 6}, "sites_where_it_is_the_lowest_of_the_charges_tried_somewhere_in_the_gap": 6, "sites_by_unpaired_electrons": {"0": 6}, "sites_with_a_new_bond_between_anions": {"C–O": 6}, "bonds_of_the_added_C": {"Al": {"mean_number": 2.0, "mean_length_angstrom": 2.03}, "O": {"mean_number": 1.2, "mean_length_angstrom": 1.35}}, "formation_energy_in_r2scan_ev": {"mean": 5.25, "standard_deviation": 0.62, "sites": 6}}, {"charge": "+1", "sites_by_where_its_carriers_lie": {"on or beside the defect": 6}, "sites_where_it_is_the_lowest_of_the_charges_tried_somewhere_in_the_gap": 4, "sites_by_unpaired_electrons": {"1": 6}, "sites_by_element_with_most_spin": {"C": 6}, "sites_with_a_new_bond_between_anions": {"C–O": 6}, "spin_on_the_added_C_where_the_state_has_unpaired_electrons": {"mean": 0.72, "standard_deviation": 0.08, "sites": 6}, "bonds_of_the_added_C": {"Al": {"mean_number": 2.2, "mean_length_angstrom": 1.96}, "O": {"mean_number": 1.0, "mean_length_angstrom": 1.46}}, "formation_energy_in_r2scan_ev": {"mean": 7.05, "standard_deviation": 0.73, "sites": 6}}, {"charge": "0", "sites_by_where_its_carriers_lie": {"on or beside the defect": 6}, "sites_where_it_is_the_lowest_of_the_charges_tried_somewhere_in_the_gap": 3, "sites_by_unpaired_electrons": {"0": 4, "2": 2}, "sites_by_element_with_most_spin": {"C": 2}, "sites_with_a_new_bond_between_anions": {"C–O": 3}, "spin_on_the_added_C_where_the_state_has_unpaired_electrons": {"mean": 1.52, "standard_deviation": 0.0, "sites": 2}, "bonds_of_the_added_C": {"Al": {"mean_number": 3.3, "mean_length_angstrom": 2.01}, "O": {"mean_number": 0.5, "mean_length_angstrom": 1.58}}, "formation_energy_in_r2scan_ev": {"mean": 9.05, "standard_deviation": 0.43, "sites": 6}}, {"charge": "−1", "sites_by_where_its_carriers_lie": {"on or beside the defect": 6}, "sites_where_it_is_the_lowest_of_the_charges_tried_somewhere_in_the_gap": 6, "sites_by_unpaired_electrons": {"1": 6}, "sites_by_element_with_most_spin": {"C": 6}, "spin_on_the_added_C_where_the_state_has_unpaired_electrons": {"mean": 0.77, "standard_deviation": 0.02, "sites": 6}, "bonds_of_the_added_C": {"Al": {"mean_number": 3.3, "mean_length_angstrom": 1.94}}, "formation_energy_in_r2scan_ev": {"mean": 11.15, "standard_deviation": 0.44, "sites": 6}}, {"charge": "−2", "sites_where_it_is_the_lowest_of_the_charges_tried_somewhere_in_the_gap": 6, "sites_by_unpaired_electrons": {"0": 6}, "bonds_of_the_added_C": {"Al": {"mean_number": 4.0, "mean_length_angstrom": 1.96}}, "formation_energy_in_r2scan_ev": {"mean": 14.69, "standard_deviation": 0.79, "sites": 6}}], "film": {"cells": 6, "atoms_in_a_cell": {"Al": 44, "O": 66}, "atoms_of_all_its_cells_by_number_of_bonds_in_r2scan": {"Al": {"4": 123, "5": 122, "6": 19}, "O": {"2": 13, "3": 342, "4": 41}}, "density_in_r2scan_rvv10_g_per_cm3": 3.18, "static_dielectric_constant_in_r2scan": 7.95, "electronic_dielectric_constant_in_r2scan": 2.79, "gap_in_hse06_ev": 5.46, "gap_in_r2scan_ev": 4.36, "cells_found_to_trap_one_hole_stably_with_nothing_added_in_hse06": "6 of 6", "level_of_that_hole_above_valence_edge_in_hse06_ev": {"mean": 0.62, "standard_deviation": 0.25, "sites": 6}, "cells_found_to_trap_one_electron_stably_with_nothing_added_in_hse06": "0 of 6"}, "run_times": ["a batch of r²SCAN relaxations in our DFT code, 149 runs (110 atoms): 11 to 551 s each on 16 vCPUs (AMD EPYC, Intel Xeon).", "a batch of r²SCAN single points in our DFT code, 6 runs (110 atoms): 9 to 12 s each on 16 vCPUs (AMD EPYC).", "a batch of HSE06 relaxations in our DFT code, 45 runs (2 to 110 atoms): 22 to 559 s each on 16 vCPUs (AMD EPYC).", "a batch of HSE06 single points in our DFT code, 12 runs (110 atoms): 19 to 809 s each on 16 vCPUs (AMD EPYC)."]}